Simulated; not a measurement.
{"formula": "Ni2Pd6Cu3", "space_group": "P-1", "property": "Bader charges", "method": {"name": "r²SCAN, with Bader's analysis of the density", "program": "our DFT code", "known_error": "In our tests on over 100 crystals, our DFT code's and VASP's mean charges of an element differed by 0.01 e in the median, and by about 0.3 e at most, in perchlorates, where our DFT code's match a calculation with all the electrons."}, "notes": ["Sites are numbered by element in the order of the structure's list, and are given only where an element's atoms differ by 0.05 e or more.", "A Bader charge is not an oxidation state: in a salt it's usually smaller, and in an alloy it also counts how the atoms share the space.", "Our own script averages the atoms' charges, and gives any maximum of the density on a bond between two like atoms of a non-metal or metalloid to those atoms.", "Electrons between the atoms, as in an electride, count as an atom's unless the density has a maximum there.", "The remaining notes are on the crystal's structure and ground state.", "r²SCAN can give a metal moments that are too large, or that the real one lacks, and can choose the wrong order."], "values": {"mean_charges_e": {"Ni": 0.32, "Pd": -0.21, "Cu": 0.21}, "charges_of_unlike_sites_e": {"Pd1": -0.24, "Pd2": -0.22, "Pd3": -0.18}, "mean_basin_volumes_Å3": {"Ni": 11.2, "Pd": 15.2, "Cu": 11.3}}, "structure": {"cell": {"a": 4.616, "b": 5.972, "c": 6.018, "alpha": 107.58, "beta": 105.37, "gamma": 98.66}, "sites": [["Ni", "2i", 0.4546, 0.0912, 0.8189], ["Pd", "2i", 0.1064, 0.8321, 0.3654], ["Pd", "2i", 0.1889, 0.6533, 0.7326], ["Pd", "2i", 0.2787, 0.4541, 0.0965], ["Cu", "1a", 0, 0, 0], ["Cu", "2i", 0.3618, 0.2761, 0.454]], "relaxed_in": "r²SCAN", "starting_structure": "a calculated one from the Alexandria database"}, "ground_state": {"method": "r²SCAN", "program": "our DFT code", "energy_above_hull_meV_per_atom": 43, "magnetic_order": "ferromagnetic"}, "run_times": {"this_property": ["Our DFT code, r²SCAN single point with Bader charges (11 atoms, 768 k-points, spin-polarised): 4.0 min on 16 vCPUs (Intel Xeon)."]}}